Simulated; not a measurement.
{"formula": "Ba2Si5N8", "space_group": "Pmn2_1", "property": "point defect", "of": {"defect": "N vacancy", "site": ["N", "2a", 0, 0.8014, 0.8386]}, "method": {"name": "HSE06 supercell at one k-point, with the atoms held where r²SCAN left them after a search in PBEsol, and corrected for its size", "program": "VASP 6.6.1, with our DFT code for the band gap and the permittivities, and pydefect 0.10.1 for the correction", "known_error": "Seven anion vacancies' levels were 0.5 eV from measured ones on average."}, "notes": ["The remaining notes are on the crystal's structure and ground state.", "The gap in r²SCAN is typically 20 to 30% too narrow, by our tests."], "caution": "Some of these results are doubtful; see the notes after them.", "structure": {"cell": {"a": 5.784, "b": 6.968, "c": 9.387}, "sites": [["Ba", "2a", 0, 0.1201, 0], ["Ba", "2a", 0, 0.1442, 0.3676], ["Si", "2a", 0, 0.5804, 0.9072], ["Si", "2a", 0, 0.6001, 0.4712], ["Si", "2a", 0, 0.9475, 0.6903], ["Si", "4b", 0.2493, 0.6639, 0.1887], ["N", "2a", 0, 0.4235, 0.6031], ["N", "2a", 0, 0.5818, 0.0973], ["N", "2a", 0, 0.8014, 0.8386], ["N", "2a", 0, 0.8242, 0.5327], ["N", "4b", 0.2383, 0.0947, 0.6982], ["N", "4b", 0.2469, 0.554, 0.3611]], "relaxed_in": "r²SCAN", "starting_structure": "a calculated one from the Materials Project"}, "values": {"host_band_gap_eV": 4.13, "stable_charges": [2, 1, 0, -1], "transition_levels": [{"charges": "+2/+1", "above_valence_band_eV": 0.49, "below_conduction_band_eV": 3.64}, {"charges": "+1/0", "above_valence_band_eV": 3.06, "below_conduction_band_eV": 1.07}, {"charges": "0/-1", "above_valence_band_eV": 3.39, "below_conduction_band_eV": 0.74}]}, "ground_state": {"method": "r²SCAN", "program": "our DFT code", "energy_above_hull_meV_per_atom": 0, "magnetic_order": "none"}, "notes_on_the_results": {"notes": ["Charges from +3 to −1 were calculated, in a supercell of 120 atoms whose images lie 11.7 Å apart. There, at one mean-value k-point, away from Γ, VASP relaxed 14 defect structures with PBEsol, and then, with r²SCAN, the best at each charge that the defect held. A relaxation stops, often at its first step in the second functional, once it is predicted to gain under 4 meV more in the first or 8 meV in the second, and that gain is counted. One that runs out of steps may have up to 50 meV left. The size correction (after Kumagai and Oba) uses a static permittivity of 10.2 to 12.2 by axis. Of three sites it is on the one that is lowest at a charge of +3, by 1.32 and 1.55 eV in PBEsol. Its other charges were started only there, and on another site its levels may differ. Of the six sites that N has, only three were calculated.", "VASP then ran HSE06 on four of the defect's structures and on the perfect cell, with the atoms held. Those are the states that were stable in r²SCAN or might become so, and the hybrid hasn't tested any other charge. The valence-band top is the perfect cell's highest level, moved by r²SCAN's step from its k-point to the true top, and the gap of 4.1 eV is HSE06's by our DFT code.", "As the Fermi level rises through the gap, the defect's charge goes from +2 to +1, then 0, then −1. (+2/+1) lies 0.49 eV above the valence-band top and 3.64 eV below the conduction-band bottom. (+1/0) lies 3.06 eV above the valence-band top and 1.07 eV below the conduction-band bottom. (0/−1) lies 3.39 eV above the valence-band top and 0.74 eV below the conduction-band bottom.", "Counting from the valence-band top, the study from r²SCAN's energies, in the same gap, has (+2/+1) at 0.58 eV; (+1/0) at 3.09 eV; (0/−1) at 3.49 eV.", "At a charge of +2, with one unpaired electron and 71% of the atoms' spin on one Si and three N, its 2 nearest Si (at first 1.67 to 1.73 Å away) move about 0.25 Å outwards. At a charge of +1, its 2 nearest Si (at first 1.67 to 1.73 Å away) move by under 0.05 Å on average. At a charge of 0, with one unpaired electron and 47% of the atoms' spin on two Si, its 2 nearest Si (at first 1.67 to 1.73 Å away) move about 0.05 Å outwards. At a charge of −1, its 2 nearest Si (at first 1.67 to 1.73 Å away) move about 0.05 Å outwards.", "HSE06 often makes so wide a gap too narrow, by a few tenths of an eV or, in the widest, by over 2 eV, so levels may lie further from one edge or both than is given, and one just inside the true gap may be missed."]}, "run_times": {"this_property": ["Our DFT code, r²SCAN single point (30 atoms, 24 k-points): 14 s on 4 vCPUs (AMD EPYC).", "Our DFT code, HSE06 single point with band energies (30 atoms, 18 k-points, bands at 2 k-points): 1.9 min on 16 vCPUs (AMD EPYC).", "Our DFT code, r²SCAN single point with band energies (30 atoms, 75 k-points, bands at 4 k-points): 9 s on 16 vCPUs (AMD EPYC).", "Our DFT code, r²SCAN DFPT Γ-point phonons, permittivity and Born charges with their ground state (30 atoms, 24 k-points, further k-points of its own for the field's response): 82 s on 16 vCPUs (AMD EPYC).", "pydefect, finite-size charge corrections, 17 runs: 2 to 3 s each on 4 vCPUs (AMD EPYC), summing to 40 s.", "Its runs, timed or not, include those on the perfect crystal, and the semilocal search for the defect's structures."]}}